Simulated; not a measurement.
{"formula": "Cu2(OH)3Cl", "space_group": "Pnma", "property": "lattice thermal conductivity", "of": {"temperature_K": 600}, "method": {"name": "the phonons' Boltzmann equation with three-phonon, four-phonon and isotope scattering but none by spins, and wave-like tunnelling between branches, on forces from r²SCAN", "program": "The DFT code, phono3py 4.13 and FourPhonon 1.3, with our own scripts for the force constants", "known_error": "In our tests near 300 K, some in PBEsol, crystals that were too anharmonic for this method or had imaginary modes came out at 0.3 to 4 times the measured value."}, "notes": ["An element's sites are numbered in the order in which the structure lists them.", "Wavevectors q are in the reciprocal axes of the conventional cell.", "The remaining notes are on the crystal's structure and ground state.", "r²SCAN can choose the wrong magnetic order, or give one to a crystal that really has none."], "caution": "Some of these results are doubtful; see the notes after them.", "structure": {"cell": {"a": 6.015, "b": 6.902, "c": 9.066}, "sites": [["Cu", "4a", 0, 0, 0], ["Cu", "4c", 0.1865, 0.25, 0.2568], ["O", "4c", 0.144, 0.25, 0.9941], ["O", "8d", 0.0626, 0.5679, 0.7894], ["H", "4c", 0.2944, 0.25, 0.9545], ["H", "8d", 0.0765, 0.0459, 0.7253], ["Cl", "4c", 0.1408, 0.25, 0.5617]], "relaxed_in": "r²SCAN", "starting_structure": "a measured one from the Crystallography Open Database"}, "values": {"conductivity_W_per_m_K": null}, "ground_state": {"method": "r²SCAN", "program": "dft", "energy_above_hull_meV_per_atom": 0, "magnetic_order": "antiferromagnetic"}, "notes_on_the_results": {"notes": ["The conductivity isn't settled, since the calculation gives its phonons a mean width of 17.1% of their frequencies, counting none as over 100%, which is too wide for the method, whose limit is 8%. That width may be the method's error, since the crystal has stiff bonds, with phonons up to 3560 cm⁻¹, and where such bonds swing, as in a molecular ion, this method can overstate four-phonon scattering. Without four-phonon scattering, whose calculated rates are unsure once they are so high, the mean width would be 3.8%. The fitted force constants give no imaginary phonon.", "The solution itself came to 2.19 W/(m K), as a mean over directions. That and the figures below may be far off, and count as no values. In our tests, crystals that were too anharmonic mostly came out at 0.4 to 0.9 times their measured conductivities, but CuI at 4 times. The force constants were fitted to the forces in 40 randomly displaced supercells, with Born charges found by perturbation theory with PBEsol+U, on the crystal as relaxed in that, with a U of 7 eV on Cu.", "By direction, the solution came to 2.54 W/(m K) along a, 2.30 along b and 1.73 along c.", "The forces are those of the antiferromagnetic state that was calculated, at 0 K. Its spins then have less symmetry than the crystal, so the fit averages the force constants over their domains, and misses the harmonic forces by 0.5%. Heat that the spins carry is left out, and so is their scattering of phonons. That scattering would lower the lattice's part, above all where the spins are disordered. In our test at 300 K, MnF₂, MnO and MnTe, and NiO and Fe₂O₃ with a U, came out at 0.7 to 1.4 times their measured conductivities, but Cr₂O₃ at 3.4 times.", "The heat capacity is 3.15 MJ/(m³ K). In displacements as large as classical thermal motion's, the cubic forces are 28% of the harmonic ones. The strongest bonds set that figure, which says little of a loosely held atom. Over all the modes, most of which carry little heat, the phonons' widths are on average 17.1% of their frequencies, and would be 3.8% without four-phonon scattering. Four-phonon collisions make 23% of the scattering of those that carry the heat.", "Half of the heat is carried by phonons below 58 cm⁻¹, and nine tenths below 149, in a spectrum that reaches 3560 and whose widest gap runs from 1030 to 3391. Half is carried by free paths of over 12 nm, in modes that hold 0.71% of the heat capacity. Half is carried by phonons that are faster than 2.7 km/s, and half by those that live longer than 3.5 ps. These medians follow whichever modes still carry the heat, so more scattering can raise them.", "By frequency, in steps of 25 cm⁻¹ from zero, the shares of the heat are 10, 29, 37, 8, 4, 2, 2, 2 and 1%, with 5% above 225. By branch, counted from the lowest at each wavevector, the first 6 carry 21, 23, 23, 12, 3 and 1%, and the other 102 together 18%.", "These are the 8 modes with the largest shares of the heat on this mesh of 175 wavevectors, each with its number of equivalent wavevectors, its frequency, speed and lifetime, and their joint share: branch 3 at q = (1/7, 0, 1/5), ×4, 58 cm⁻¹, 5.3 km/s, 6.2 ps, 4.5%; branch 3 at q = (1/7, 0, 0), ×2, 48 cm⁻¹, 5.8 km/s, 7.0 ps, 3.6%; branch 2 at q = (1/7, 1/5, 1/5), ×8, 46 cm⁻¹, 3.5 km/s, 5.3 ps, 3.4%; branch 2 at q = (0, 0, 1/5), ×2, 24 cm⁻¹, 3.1 km/s, 19 ps, 2.6%; branch 4 at q = (0, 1/5, 1/5), ×4, 68 cm⁻¹, 4.9 km/s, 3.5 ps, 2.5%; branch 1 at q = (1/7, 0, 1/5), ×4, 27 cm⁻¹, 2.8 km/s, 12 ps, 2.4%; branch 4 at q = (1/7, 1/5, 1/5), ×8, 74 cm⁻¹, 4.0 km/s, 2.9 ps, 2.4%; branch 2 at q = (1/7, 1/5, 0), ×4, 41 cm⁻¹, 3.2 km/s, 7.0 ps, 2.2%. The modes nearest Γ also stand for the longer waves that the mesh misses, so their shares, and those of the lowest frequencies, depend on the mesh. The four-phonon rates are sampled at random, so the lifetime and share of a mode that is scattered mostly that way can be far off.", "It would be 28% higher without four-phonon scattering, the same with one isotope of each element, and the same by relaxation times, which treat every collision as resisting the flow. Tunnelling between modes gives 35% of it, or 0.76 W/(m K), which is left out of the shares of the heat above. Our own correction for the longest sound waves, which phono3py's mesh samples poorly, gives 11% of the conductivity. In grains of 100 nm, whose walls scatter every phonon, it is 1.97 W/(m K), or 90% as much. That includes 0.76 W/(m K) of tunnelling, which was calculated again with the walls' scattering added to the modes' widths. Of the heat in those grains, tunnelling aside, half is carried below 59 cm⁻¹ and nine tenths below 164, and the lowest three branches carry 62%. With tunnelling, the conductivity within such a grain is 2.28 W/(m K) along a, 2.10 along b and 1.54 along c. Tunnelling isn't calculated again for the mean values without four-phonon scattering and with one isotope of each element, but is held at 0.76 W/(m K).", "By the fitted force constants, the lowest optical mode at Γ is 64 cm⁻¹, moving the atoms mostly along a, with 71% of its kinetic energy on Cu (71% on Cu2) and 26% on O (25% on O2); and the lowest mode of the waves that double the cell, at q = (0, 0, 1/2), is 41 cm⁻¹, moving the atoms mostly along a, with 60% of its kinetic energy on Cu (37% on Cu2 and 23% on Cu1), 24% on O (17% on O2) and 15% on Cl. A mode can be low because its atoms are heavy, so these shares needn't show which atom is held most loosely.", "At 600 K its phonons are strongly damped. Heat then also shifts their frequencies, which is left out, and can change the value by a third or more. The widths and the four-phonon share may be too high, and the conductivity too low, since the crystal has stiff bonds, with phonons up to 3560 cm⁻¹, and where such bonds swing, as in a molecular ion, this method can overstate four-phonon scattering. Hydrogen's zero-point motion is large, and its effect on the force constants is left out. In our test, r²SCAN gave LiH 1.5 times its measured conductivity, and NaH 3 times a pressed pellet's.", "A separate calculation of its harmonic spectrum, by frozen waves, found no imaginary mode at its own wavevectors.", "The remaining notes are on the crystal's structure and ground state.", "In its magnetic order, a distortion shifts atoms by up to 0.02 Å, which is averaged out in the structure that is given.", "Without a U, the gap in r²SCAN of a compound with moments on an open d shell can be several times too narrow."]}, "run_times": {"this_property": ["Drawing of randomly displaced supercells: 3 s on 4 vCPUs (AMD EPYC).", "r²SCAN single point, 44 runs (spin-polarised): from 27 s (108 atoms, 2×2×2 k-mesh) to 5.2 min (180 atoms, 12 k-points) on 16 vCPUs (Intel Xeon), summing to 62 min.", "PBEsol+U single point, 2 runs (36 atoms, 24 k-points, spin-polarised): 41 to 44 s each on 4 vCPUs (Intel Xeon).", "PBEsol+U single point (36 atoms, 96 k-points, spin-polarised): 96 s on 16 vCPUs (Intel Xeon).", "PBEsol+U search for the lowest filling of the orbitals (36 atoms, 8 k-points, spin-polarised, light settings): 2.0 min on 4 vCPUs (Intel Xeon).", "PBEsol+U relaxation (36 atoms, 24 k-points, spin-polarised, 6 steps): 39 s on 16 vCPUs (Intel Xeon).", "PBEsol+U single point with band energies, 2 runs (36 atoms, 96 k-points, spin-polarised): 41 s (bands at 42 k-points) and 1.7 min (bands at 68 k-points) on 16 vCPUs (Intel Xeon).", "PBEsol+U DFPT permittivity and Born charges with their ground state (36 atoms, 54 k-points, further k-points of its own for the field's response, spin-polarised): 5.8 min on 16 vCPUs (Intel Xeon).", "phono3py and FourPhonon, phonon Boltzmann transport with three-phonon scattering and randomly sampled four-phonon processes, after a fit of force constants to given forces (36 atoms, 175 three-phonon q-points): 6.2 min on 16 vCPUs (AMD EPYC).", "Together these used 21 vCPU-hours."]}}